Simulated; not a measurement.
{"formula": "YScAl6", "space_group": "P-6m2", "property": "Bader charges", "method": {"name": "r²SCAN, with Bader's analysis of the density", "program": "our DFT code", "known_error": "In our tests on over 100 crystals, our DFT code's and VASP's mean charges of an element differed by 0.01 e in the median, and by about 0.3 e at most, in perchlorates, where our DFT code's match a calculation with all the electrons."}, "notes": ["A Bader charge is not an oxidation state: in a salt it's usually smaller, and in an alloy it also counts how the atoms share the space.", "Our own script averages the atoms' charges, and gives any maximum of the density on a bond between two like atoms of a non-metal or metalloid to those atoms.", "Electrons between the atoms, as in an electride, count as an atom's unless the density has a maximum there."], "structure": {"cell": {"a": 6.087, "c": 4.594}, "sites": [["Y", "1a", 0, 0, 0], ["Sc", "1d", "1/3", "2/3", 0.5], ["Al", "3j", 0.5132, 0.4868, 0], ["Al", "3k", 0.8146, 0.1854, 0.5]], "relaxed_in": "r²SCAN", "starting_structure": "a calculated one from the Open Quantum Materials Database"}, "values": {"mean_charges_e": {"Y": 1.33, "Sc": 1.38, "Al": -0.45}, "mean_basin_volumes_Å3": {"Y": 15.9, "Sc": 12.4, "Al": 19.9}}, "ground_state": {"method": "r²SCAN", "program": "our DFT code", "energy_above_hull_meV_per_atom": 47, "magnetic_order": "none"}, "run_times": {"this_property": ["Our DFT code, r²SCAN single point with Bader charges (8 atoms, 704 k-points): 17 s on 4 vCPUs (AMD EPYC)."]}}